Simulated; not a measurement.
{"formula": "Cu3Au5", "space_group": "Cmmm", "property": "optical response and colour of a metal", "method": {"name": "r²SCAN", "program": "dft", "known_error": "In our tests on 21 metals, its reflectance near 633 nm missed the measured one by 4 percentage points in the median, but by 19 to 28 in copper, TiN and AuAl₂, and in an earlier test by 38 in VN."}, "notes": ["The spectrum is that of independent particles, without local fields or spin–orbit coupling. The free electrons' damping isn't calculated, but taken as 0.1 eV. The transitions between bands are smeared by 0.1 eV, and their lifetimes, which would smooth peaks and dips, are left out.", "A reflectance is a flat surface's at normal incidence, and the colour is that of its mirror reflection in daylight. They and ε are means over polarisations. The film is free-standing and has that mean ε, and the sunlight is AM1.5G. The sphere is far smaller than the wavelength, and a value for a range is a mean over photon energy.", "r²SCAN puts the filled d bands of Cu and Au too high, so any transitions from them begin too low, in a true metal by some tenths of an eV.", "The lowest plasmon is taken as the first energy at which ε₁ rises through zero with an ε₂ under 2, or under 5 if that zero is sharp."], "caution": "The crystal's structure or ground state is in some doubt; see the notes after the results.", "values": {"unscreened_plasma_energy_of_free_electrons_eV": 7.4, "least_unscreened_plasma_energy_over_polarisations_eV": 7.29, "polarisation_of_plasmon_and_onset": "none, as they are those of the mean ε", "lowest_plasmon_eV": null, "interband_onset_eV": null, "reflectance_percent": {"450 nm": 48, "550 nm": 61, "633 nm": 70, "650 nm": 73}, "permittivity_at_633_nm": {"ε1": -9.1, "ε2": 7.3}, "interband_ε2": {"0.5 eV": 83, "0.75 eV": 22, "1 eV": 9.3, "1.25 eV": 4.9, "1.5 eV": 2.9, "2 eV": 6.9, "3 eV": 7.8, "5 eV": 4.9}, "plasmonic_quality_−ε1/ε2_at_633_nm": 1.2, "colour_CIELAB": {"L*": 82, "a*": 2, "b*": 12, "C*": 12}, "sunlight_absorbed_by_an_opaque_piece_percent": 23, "daylight_through_a_10_nm_film_percent": 43, "width_of_hyperbolic_range_eV": 0.0, "absorption_of_a_small_sphere_in_water_um2_per_um3": {"400 to 700 nm": 29, "700 to 1350 nm": 1.5}, "mean_interband_ε2_from_800_to_2500_nm": 17}, "structure": {"cell": {"a": 7.566, "b": 8.133, "c": 3.997}, "sites": [["Cu", "2a", 0, 0, 0], ["Cu", "4j", 0, 0.2583, 0.5], ["Au", "2b", 0.5, 0, 0], ["Au", "4e", 0.25, 0.25, 0], ["Au", "4h", 0.2252, 0, 0.5]], "relaxed_in": "r²SCAN", "starting_structure": "a calculated one from the Alexandria database"}, "ground_state": {"method": "r²SCAN", "program": "dft", "energy_above_hull_meV_per_atom": 15, "magnetic_order": "none"}, "notes_on_the_results": {"notes": ["The free electrons' plasma energy is 7.40 eV (7.4 along a, 7.5 along b and 7.3 along c). The mean ε₁ first rises through zero at 5.88 eV, but with an ε₂ of 4.3 that is too damped to count as a plasmon. With such a loss a zero counts only if its width is under a fifth of its energy, and this one's width is more than that energy. The mean ε has no plasmon up to 23 eV.", "Up to 8 eV, the mean ε₂ of the transitions between bands has a local peak of 8.6 at 3.4 eV. It is already over 1 at 0.3 eV, the lowest energy that is looked at, so no onset is given.", "At 633 nm, depending on the polarisation, it reflects 68% along a, 70% along b and 71% along c, a contrast of 3 points.", "The absorption of a small sphere of it in water has no strong, clear peak between 0.5 and 5 eV, but rises to 83 μm² per μm³ by 5 eV. The sphere's plasmon needs ε₁ near −3.5 and a small ε₂.", "From 5.70 eV to 6.23 eV, ε₁ is negative for one polarisation and positive for another. But to count as hyperbolic it has to be larger in size than ε₂ in both, and no such range is 0.05 eV wide. Within that stretch it comes nearest at 5.81 eV, where ε is 0.14 + 4.1i along a, −0.09 + 4.4i along b and −0.14 + 4.3i along c.", "The remaining notes are on the crystal's structure and ground state.", "Another structure of this formula, one from Alexandria in space group P4/mmm, lies 14 meV per atom below the crystal."]}, "run_times": {"this_property": ["r²SCAN single point with independent-particle optics (8 atoms, 512 k-points, 116 bands, k·p interpolation between the k-points): 3.3 min on 4 vCPUs (Intel Xeon)."]}}